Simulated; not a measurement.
{"material": "amorphous In₁₄Ag₉As₅Se₇₂", "nominal_atomic_percent": {"Ag": 9.0, "As": 5.0, "In": 14.0, "Se": 72.0}, "how_its_cells_were_made": "The learned potential PET-MAD-S 1.6 cooled 6 melts of about 100 atoms (starting temperature 900 to 1100 K) at 7.1 to 8.3 K/ps, under 1 GPa and with its pressure corrected to DFT's, to 45% of their starting temperature, and then to 300 K in a few ps. VASP, in r²SCAN+rVV10 without spin, then relaxed each glass's atoms and volume at 0 K. The melts were cooled under a load, which was chosen to bring six trial glasses near their measured densities. So fast a quench leaves more disorder than a real glass has, and the composition may really crystallise or unmix.", "cell": "Number 4 of 6. One cell's values scatter about the glass's.", "atoms_in_the_cell": {"Ag": 9, "As": 5, "In": 14, "Se": 72}, "structure": {"method": "A learned potential's quench, last relaxed in r²SCAN+rVV10 by our DFT code.", "cubic_cell_side_angstrom": 13.936, "positions_angstrom": {"Ag": [[10.91, 7.26, 12.11], [13.28, 0.61, 6.57], [1.85, 5.62, 3.43], [6.89, 0.19, 12.92], [3.36, 4.7, 6.47], [11.72, 11.52, 0.39], [9.95, 12.25, 6.77], [8.24, 3.93, 12.4], [11.42, 3.28, 12.89]], "As": [[4.58, 1.4, 9.03], [11.78, 3.4, 3.51], [4.87, 11.57, 1.48], [1.69, 6.2, 13.46], [9.31, 5.05, 0.71]], "In": [[2.4, 9.43, 4.33], [10.66, 8.59, 2.46], [3.12, 8.76, 7.96], [9.38, 5.79, 4.19], [8.35, 11.56, 3.38], [0.24, 2.17, 2.47], [1.48, 9.68, 0.25], [3.0, 12.04, 10.94], [7.92, 9.78, 13.52], [3.49, 2.42, 3.4], [4.2, 3.72, 11.9], [6.67, 13.6, 5.71], [5.76, 9.58, 10.39], [13.58, 11.15, 7.82]], "Se": [[0.4, 4.3, 12.51], [5.36, 6.52, 5.65], [2.62, 1.71, 12.24], [13.23, 7.99, 2.61], [5.82, 13.8, 1.41], [9.72, 10.35, 9.92], [10.0, 0.44, 4.53], [11.67, 5.56, 10.3], [6.12, 3.27, 13.7], [4.18, 11.55, 3.75], [10.46, 9.28, 13.7], [9.57, 3.3, 2.5], [0.35, 10.17, 2.59], [11.78, 9.43, 10.65], [8.34, 6.91, 11.01], [9.51, 13.86, 13.9], [5.81, 3.6, 3.39], [0.87, 7.27, 5.24], [1.48, 3.47, 4.89], [13.34, 0.07, 3.98], [8.65, 0.97, 10.82], [8.52, 4.35, 6.13], [1.64, 13.0, 3.81], [6.51, 6.19, 7.73], [3.51, 7.55, 2.75], [1.69, 6.61, 7.37], [5.04, 7.15, 9.27], [5.63, 4.88, 1.46], [5.05, 2.61, 6.88], [10.82, 11.19, 2.8], [6.68, 7.63, 12.54], [8.91, 0.76, 6.62], [6.83, 11.43, 11.91], [3.03, 9.44, 10.66], [12.1, 4.53, 7.19], [8.47, 8.49, 9.2], [13.34, 11.41, 12.33], [4.86, 11.68, 8.71], [12.0, 5.66, 3.95], [1.99, 10.84, 6.62], [6.3, 13.56, 8.64], [11.76, 10.65, 5.88], [0.28, 7.99, 12.66], [1.18, 2.28, 7.67], [6.75, 10.02, 1.95], [0.03, 5.38, 10.43], [9.37, 8.33, 5.01], [5.96, 3.08, 10.03], [11.88, 13.1, 8.31], [4.27, 0.75, 5.58], [1.37, 13.08, 9.16], [4.85, 8.79, 5.87], [3.78, 8.41, 0.58], [9.87, 5.52, 7.61], [11.53, 2.73, 5.95], [11.48, 5.67, 0.2], [12.95, 1.53, 0.13], [3.28, 6.09, 11.63], [9.96, 3.09, 10.77], [2.39, 0.39, 2.02], [7.64, 11.19, 5.86], [11.56, 0.04, 1.32], [13.57, 0.13, 10.38], [2.05, 3.89, 1.53], [4.41, 0.2, 11.73], [13.29, 8.81, 8.95], [7.77, 0.14, 3.01], [10.3, 13.48, 11.69], [1.49, 12.16, 13.25], [11.14, 8.49, 6.6], [8.47, 6.99, 2.01], [13.74, 2.39, 9.5]]}}, "density": {"method": "The volume that VASP's r²SCAN+rVV10 gave after the learned potential's quench.", "known_error": "It was about 4% under the measured density in 32 chalcogenide glasses and films.", "g_per_cm3": 5.3}, "thermal_conductivity": {"method": "Calculated by the harmonic theory of Allen and Feldman, in r²SCAN+rVV10 without spin, by our plane-wave PAW DFT code. That relaxed the cell's atoms again at its volume, to 0.003 eV/Å, and found its force constants by perturbation theory, at 420 eV and Γ. They were interpolated to 4×4×4 wavevectors. The long-ranged forces of the Born charges are left out in this cell, where the filled and empty levels at that k-point, which may be a defect's, lie within 0.5 eV, and the levels there are smeared by 0.05 eV. A mode's diffusivity sums its couplings to the others by the heat flux, and we gave that sum's delta function a Gaussian's standard deviation of 0.37 meV, which is four spacings of the lower half of the modes. The modes have Bose–Einstein statistics, and the structure is frozen at every temperature. Anharmonicity, the long free paths of sound waves, any electrons' heat and a film's interfaces are left out.", "known_error": "It usually reads low, and it failed its check on changes. For about 35 chalcogenide glasses and films at room temperature, it gave a median of about 0.75 of the measured value, and 0.6 to 1.15 for eight in ten. Most bulk selenides read about 0.7, as did Ge₂Sb₂Te₅, the best-measured film, while one laboratory's films and two Te-rich glasses mostly read high. It followed the changes among bulk Ge–Ga–Se glasses, but among like tellurides it did worse than assuming none. Other temperatures are unchecked, and many such glasses soften or crystallise below 600 K.", "at_300_k_w_per_m_k": 0.163, "along_x_y_and_z_at_300_k_w_per_m_k": [0.161, 0.171, 0.157], "by_temperature_w_per_m_k": {"100 K": 0.149, "150 K": 0.157, "200 K": 0.161, "250 K": 0.162, "300 K": 0.163, "400 K": 0.164, "500 K": 0.164, "600 K": 0.165}}, "run_times": ["r²SCAN+rVV10 relaxation, perturbation theory and Allen–Feldman sums in our DFT code (100 atoms): 3,591 s on 16 vCPUs (AMD EPYC)."]}